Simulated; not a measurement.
{"material": "NiAl₃", "family": "compounds of solder joints and wire bonds", "design": {"compound": "NiAl3", "pad": "Ni", "solder": "Al"}, "formula": "NiAl3", "started_from": "a structure of the plain compound from a list of calculated crystals, which a learned potential may have relaxed", "space_group_of_that_start": "Pnma", "method": "r²SCAN, at 0 K, with the cell and atoms relaxed and without spin–orbit coupling", "check_against_measurements": {"summary": "For plain compounds the change of volume passed its check against diffraction, where differences between two missed by 1.6 percentage points (root mean square, 106 crystals), or 2.1 for those of Fe and Co (19). Differences in the heat missed calorimetry's by 11 kJ for each mole of atoms on 44 crystals, and by 9 on 8 of Fe and Co. Young's modulus was compared with measurements on 15, one of them calculated in another structure, while Fe₃Al, tried later, gave no value. The energy above rivals is unchecked.", "properties": {"change of volume": {"bar": "met", "least_change_taken_as_resolved": "2.2 percentage points"}, "heat of reaction": {"bar": "missed, with an error in a change of 11 kJ for each mole of atoms, against a bar of 8 and 27 for predicting no change", "least_change_taken_as_resolved": "11.1 kJ/mol of atoms"}, "Young's modulus": {"bar": "missed, with an error in a ratio of a factor of 1.33, against a bar of 1.22 and 1.58 for predicting no change", "least_change_taken_as_resolved": "34%"}}}, "warnings": "The compound is in the lowest of the ordered structures that were tried, which isn't always the one that is known, and it may form only when hot or under pressure. Most measured compounds of Cu, Ni, Fe and Co give out more heat than is calculated, so a positive heat needn't mean that one doesn't form. The rivals are the elements and a list of binary compounds, calculated in the same way, with no solid solutions or ternary compounds. Phonons aren't tested.", "volume_change_on_forming_from_the_solid_elements_percent": -1.68, "heat_of_formation_kJ_per_mole_of_atoms": -39.87, "energy_above_its_rivals_kJ_per_mole_of_atoms": -1.21, "rivals_lowest_mixture_by_shares_of_the_atoms": {"Al": 0.375, "Ni2Al3": 0.625}, "largest_move_of_an_atom_on_relaxing_angstrom": 0.03, "largest_strain_of_the_cells_shape_percent": 0.3, "passes_the_test_of_stability": true, "test_of_stability": "On relaxing, no atom moves by over 0.6 Å and the cell's shape strains by at most 12%. The crystal also lies at most 5 kJ for each mole of atoms above its rivals, or, if the compound without additives already lies above its own rivals, at most 5 kJ more than that.", "volume_cubic_angstrom_per_atom": 14.319, "density_g_per_cm3": 4.048, "structure_before_relaxing": {"cell_angstrom": [[6.6217, 0.0, 0.0], [0.0, 7.362, 0.0], [0.0, 0.0, 4.8176]], "symbols": ["Al", "Al", "Al", "Al", "Al", "Al", "Al", "Al", "Al", "Al", "Al", "Al", "Ni", "Ni", "Ni", "Ni"], "fractional_positions": [[0.00602, 0.25, 0.91627], [0.16926, 0.44468, 0.35991], [0.16926, 0.05532, 0.35991], [0.33074, 0.55532, 0.85991], [0.66926, 0.44468, 0.14009], [0.83074, 0.94468, 0.64009], [0.66926, 0.05532, 0.14009], [0.83074, 0.55532, 0.64009], [0.33074, 0.94468, 0.85991], [0.50602, 0.25, 0.58373], [0.99398, 0.75, 0.08373], [0.49398, 0.75, 0.41627], [0.8685, 0.25, 0.44723], [0.3685, 0.25, 0.05277], [0.1315, 0.75, 0.55277], [0.6315, 0.75, 0.94723]]}, "structure_after_relaxing": {"cell_angstrom": [[6.5859, -0.0, 0.0], [-0.0, 7.3027, 0.0], [0.0, 0.0, 4.7636]], "symbols": ["Al", "Al", "Al", "Al", "Al", "Al", "Al", "Al", "Al", "Al", "Al", "Al", "Ni", "Ni", "Ni", "Ni"], "fractional_positions": [[0.00951, 0.25, 0.91601], [0.17068, 0.44332, 0.36565], [0.17068, 0.05668, 0.36565], [0.32932, 0.55668, 0.86565], [0.67068, 0.44332, 0.13435], [0.82932, 0.94332, 0.63435], [0.67068, 0.05668, 0.13435], [0.82932, 0.55668, 0.63435], [0.32932, 0.94332, 0.86565], [0.50951, 0.25, 0.58399], [0.99049, 0.75, 0.08399], [0.49049, 0.75, 0.41601], [0.87024, 0.25, 0.44396], [0.37024, 0.25, 0.05604], [0.12976, 0.75, 0.55604], [0.62976, 0.75, 0.94396]]}, "hill_moduli_GPa": {"young": 187.2, "bulk": 125.5, "shear": 74.8}, "elastic_constants_in_the_relaxed_structures_axes_GPa": [[214.7, 80.4, 85.4, 0.0, -0.0, -0.0], [80.4, 227.8, 74.6, 0.0, -0.0, -0.0], [85.4, 74.6, 206.1, 0.0, -0.0, -0.0], [0.0, 0.0, 0.0, 91.4, -0.0, 0.0], [-0.0, -0.0, -0.0, -0.0, 81.5, -0.0], [-0.0, -0.0, -0.0, 0.0, -0.0, 68.4]], "elasticity": "Voigt order xx, yy, zz, yz, xz, xy, with engineering shears, from stresses under strains of about 1% with the atoms relaxed. The moduli are Hill's means for random grains.", "run_times": ["r²SCAN relaxation of the cell, 2 runs (16 atoms): 151 to 301 s each on 16 vCPUs (Intel Xeon).", "r²SCAN relaxation in a strained cell, 9 runs (16 atoms): 55 to 146 s each on 16 vCPUs (AMD EPYC, Intel Xeon).", "r²SCAN bands in the DFT code (16 atoms): 21 s on 16 vCPUs (AMD EPYC)."]}